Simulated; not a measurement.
{"formula": "Tl3YNp2Se6", "space_group": "C2/m", "property": "electric field gradients and quadrupole couplings", "method": {"name": "r²SCAN+rVV10", "program": "dft", "known_error": "In our tests on 74 crystals, none a known magnet or with a U, 83 quadrupole couplings lay typically 10% from the measured ones, but small ones can be far off, and in four salts with nearly degenerate d orbitals Fe's Mössbauer splittings were mostly 1.6 to 3 times too large."}, "notes": ["The gradients are for atoms at rest. Vzz is the tensor's principal value of largest size. A site's number counts its element's sites in the structure's order.", "Spin–orbit coupling is left out, which can move the gradients at and beside Tl and Np. In our tests it moved some heavy elements' by next to nothing, and Bi's in Bi₂Se₃ by over half.", "We haven't compared a gradient at Tl1 and Tl2 with measurement, so the known error doesn't cover it.", "The gradients are those of the magnetic state, whose order, uneven filling of the orbitals or slight distortion can give a site a gradient or an asymmetry that the structure's symmetry forbids. Where it makes a site's atoms differ, the largest is given.", "The remaining notes are on the crystal's structure and ground state.", "A partly filled 5f shell has several states in r²SCAN, and a calculation can end in one that is up to 0.1 eV per atom above the lowest, with another gap and another ranking of the magnetic orders.", "The ground state's moments on neptunium are the spins alone, without the orbital moments that spin–orbit coupling brings. The real moments on neptunium, and their order, may be quite different, or they may vanish.", "r²SCAN puts the filled 5f levels of neptunium too high and the empty ones too low, so the real gap may be much wider than r²SCAN's.", "With spin–orbit coupling a gap in r²SCAN+rVV10 is usually too narrow, so it needn't be nearer the real one than the gap without.", "r²SCAN+rVV10 can choose the wrong magnetic order, or give one to a crystal that really has none."], "caution": "The crystal's structure or ground state is in some doubt; see the notes after the results.", "values": {"sites": {"Tl1": {"Vzz_1e21_V_per_m2": -5.46, "asymmetry": 0.31}, "Tl2": {"Vzz_1e21_V_per_m2": -5.13, "asymmetry": 0.08}, "Y": {"Vzz_1e21_V_per_m2": 0.88, "asymmetry": 0.35}, "Np": {"Vzz_1e21_V_per_m2": null}, "Se1": {"Vzz_1e21_V_per_m2": 3.65, "asymmetry": 0.32, "Vzz_axis": "at 51° to its shortest bond (to Y)"}, "Se2": {"Vzz_1e21_V_per_m2": 3.53, "asymmetry": 0.29, "Vzz_axis": "at 51° to its shortest bond (to Y)"}}}, "structure": {"cell": {"a": 7.323, "b": 12.678, "c": 8.025, "beta": 107.7}, "sites": [["Tl", "2a", 0, 0, 0], ["Tl", "4g", 0, 0.3317, 0], ["Y", "2d", 0, 0.5, 0.5], ["Np", "4h", 0, 0.1664, 0.5], ["Se", "4i", 0.2432, 0, 0.7101], ["Se", "8j", 0.2328, 0.3366, 0.7082]], "relaxed_in": "r²SCAN+rVV10", "starting_structure": "a calculated one from the Alexandria database"}, "ground_state": {"method": "r²SCAN+rVV10", "program": "dft", "energy_above_hull_meV_per_atom": 2, "magnetic_order": "ferromagnetic", "kind_of_order_is_decided_in_this_method": false}, "notes_on_the_results": {"notes": ["In 10²¹ V/m², Vzz comes out as +11.4 (asymmetry 0.06) at Np. That isn't given as a value, since the f shell may be partly filled, and this calculation can't be relied on for which of its orbitals are filled.", "By Löwdin's projections, Se1's p orbital along the axis of Vzz holds 1.51 electrons, and the two across it 1.55 each on average; Se2's p orbital along the axis of Vzz holds 1.51 electrons, and the two across it 1.55 each on average. These counts move charge from anions to cations, so they compare only between sites with like neighbours, and to about 0.03 electron. In our tests an imbalance of under 0.2 electron followed the gradient poorly.", "The remaining notes are on the crystal's structure and ground state.", "The magnetic order is undecided, since the lowest states are too close to rank with confidence.", "The gap depends on the order: in r²SCAN+rVV10 and on the same k-points, another state, with opposed spins and no net moment, has a gap that is 0.39 eV wider."]}, "run_times": {"this_property": ["r²SCAN+rVV10 single point with electric field gradients (12 atoms, 128 k-points, spin-polarised): 57 s on 16 vCPUs (Intel Xeon).", "r²SCAN+rVV10 single point (12 atoms, 128 k-points, spin-polarised): 31 s on 16 vCPUs (AMD EPYC).", "Together these used 23 vCPU-minutes."]}}